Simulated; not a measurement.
{"formula": "CuS", "space_group": "Cmcm", "property": "surface energy and work function", "of": {"face": "(0 1 0)", "termination": "Cu, with S at 1.10 Å, 2 Cu at 1.31 Å and 4 S at 2.38 Å beneath it as cut"}, "method": {"name": "r²SCAN on a slab", "program": "dft", "known_error": "In our r²SCAN tests, work functions were 0.2 eV too low on average and up to 0.7 (37 faces of 16 crystals), and five elements' mean surface energies within 21% of measurement; compounds' are untested."}, "notes": ["The surface stress is rough: in our test on one face of a metal, it went from 0.8 to 1.9 N/m with the mesh and the thickness.", "The cut isn't flat, but goes round some atoms.", "The cut breaks 9.8 Cu–S (2.17 to 2.30 Å) bonds per nm², for the two new faces together.", "The slab is bare and stoichiometric. A learned potential (PET-OMat) chose its cut and starting positions, from which r²SCAN relaxed it, with its middle held. A reconstruction may have been missed, and no other thickness was tried.", "The remaining notes are on the crystal's structure and ground state.", "A real form can lie above another if it is made at high pressure or temperature. DFT can also misrank two forms, as r²SCAN puts rutile above anatase, and hcp Co above bcc."], "caution": "Some of these results are doubtful; see the notes after them.", "values": {"surface_energy_J_per_m2": 0.49, "work_function_eV": 5.09, "tensile_surface_stress_averaged_over_directions_N_per_m": 0.0, "outer_atoms_move_out_from_slab_middle_A": {"Cu": -1.44}}, "structure": {"cell": {"a": 3.76, "b": 6.549, "c": 16.327}, "sites": [["Cu", "4c", 0, 0.1372, 0.25], ["Cu", "8f", 0, 0.1627, 0.6072], ["S", "4c", 0, 0.8055, 0.25], ["S", "8f", 0, 0.4967, 0.5644]], "relaxed_in": "r²SCAN", "starting_structure": "a measured one from the Crystallography Open Database", "slab": {"atoms": 48, "thickness_A": 13.1, "surface_cell": {"a": 3.76, "b": 16.33, "gamma": 90.0}}}, "ground_state": {"method": "r²SCAN", "program": "dft", "energy_above_hull_meV_per_atom": 8, "magnetic_order": "none"}, "notes_on_the_results": {"notes": ["Relaxing moves Cu atoms by up to 1.6 Å, so the values are of a face that has rearranged, and may no longer end as it was cut.", "The remaining notes are on the crystal's structure and ground state.", "The crystal lies 8 meV per atom above another structure of this formula, one from our own calculations in space group R-3m."]}, "run_times": {"this_property": ["The learned potential PET-OMat, first guess at the structure, which DFT may not use (12 atoms): 10 s on 4 vCPUs (Intel Xeon).", "The learned potential PET-OMat, screening and relaxations of candidate slabs, 3 runs (at most 112 atoms): from 36 s (1 face) to 6.8 min (14 faces) on 16 vCPUs (Intel Xeon), summing to 9.0 min.", "r²SCAN relaxation in a fixed cell, 3 runs (cell with vacuum, 5 steps): from 19 s (12 atoms, 100 k-points) to 2.2 min (48 atoms, 30 k-points) on 16 vCPUs (AMD EPYC), summing to 4.1 min.", "r²SCAN single point, 6 runs: from 18 s (12 atoms, 900 k-points) to 3.1 min (48 atoms, 60 k-points, cell with vacuum) on 16 vCPUs (AMD EPYC), summing to 8.0 min.", "Together these used 5.6 vCPU-hours.", "These runs were for 3 cuts of its faces together."]}}